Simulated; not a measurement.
{"formula": "Rb2CeNpN4", "space_group": "P2/m", "property": "Mössbauer parameters", "of": {"nucleus": "237Np"}, "method": {"name": "r²SCAN", "program": "dft", "known_error": "In our tests its isomer shifts missed 6 measured ones by 6 mm/s on average, of a range of 92."}, "notes": ["The parameters are for atoms at rest. They are calculated with harder PAW data than usual. Velocities are for the γ ray of 59.54 keV. The coupling is eQVzz, for the ground level's tabulated quadrupole moment Q of +3886 mb (Stone, IAEA, INDC(NDS)-0833, 2021).", "The isomer shift is against NpAl₂, from the density at the nucleus by a straight line that is fitted to the measured shifts of 6 sites. So few sites, of which only one is in a metal, make the known error itself unsure. The one of Np(VI) was missed by 16 mm/s when it was left out of the fit. We haven't compared this nucleus's calculated couplings with measured ones.", "Spin–orbit coupling is left out, which can move the gradients at and beside Ce and Np. In our tests it moved some heavy elements' by next to nothing, and Bi's in Bi₂Se₃ by over half.", "The gradients are those of the magnetic state, whose order, uneven filling of the orbitals or slight distortion can give a site a gradient or an asymmetry that the structure's symmetry forbids.", "The remaining notes are on the crystal's structure and ground state.", "A partly filled 5f shell has several states in r²SCAN, and a calculation can end in one that is up to 0.1 eV per atom above the lowest, with another gap and another ranking of the magnetic orders.", "The ground state's moments on neptunium are the spins alone, without the orbital moments that spin–orbit coupling brings. The real moments on neptunium, and their order, may be quite different, or they may vanish.", "r²SCAN puts the filled 5f levels of neptunium too high and the empty ones too low, so the real gap may be much wider than r²SCAN's.", "With spin–orbit coupling a gap in r²SCAN is usually too narrow, so it needn't be nearer the real one than the gap without.", "r²SCAN can choose the wrong magnetic order, or give one to a crystal that really has none."], "structure": {"cell": {"a": 6.093, "b": 3.61, "c": 6.943, "beta": 106.47}, "sites": [["Rb", "1a", 0, 0, 0], ["Rb", "1e", 0.5, 0.5, 0], ["Ce", "1f", 0, 0.5, 0.5], ["Np", "1g", 0.5, 0, 0.5], ["N", "2m", 0.2538, 0, 0.6521], ["N", "2n", 0.2936, 0.5, 0.3446]], "relaxed_in": "r²SCAN", "starting_structure": "a calculated one from the Alexandria database"}, "values": {"sites": {"Np": {"isomer_shift_mm_per_s": -44, "quadrupole_coupling_mm_per_s": null}}}, "ground_state": {"method": "r²SCAN", "program": "dft", "energy_above_hull_meV_per_atom": 0, "magnetic_order": "antiferromagnetic"}, "notes_on_the_results": {"notes": ["At Np the calculation gives a quadrupole coupling eQVzz of +131.44 mm/s, from Vzz = +67.2 at 61° to its shortest bond (to N) and η = 0.63, with Vzz in 10²¹ V/m².", "No quadrupole coupling is given as a value, since the f shell may be partly filled, and this calculation can't be relied on for which of its orbitals are filled.", "No hyperfine field is given, since at Np it usually comes mostly from the 5f electrons' orbital moment, which needs spin–orbit coupling."]}, "run_times": {"this_property": ["r²SCAN single point with electric field gradients (16 atoms, 120 k-points, spin-polarised, 800 eV cutoff): 3.3 min on 16 vCPUs (Intel Xeon)."]}}